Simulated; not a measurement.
{"formula": "BaGa2Ge2O8", "space_group": "P2_1/c", "property": "the electronic and static permittivities, Born charges and optical vibrations at Γ", "method": {"name": "the dielectric response, starting from the crystal as relaxed in revPBE+D3", "program": "our DFT code", "run_in": "revPBE+D3", "as_run": ["Our DFT code calculated the response to a field and the vibrations at Γ by perturbation theory in revPBE+D3, for the relaxed crystal."], "by_quantity": ["birefringence: revPBE+D3, of the electrons alone, at long wavelengths; in size", "refractive index: revPBE+D3, of the electrons alone, at long wavelengths"], "in_general": "Perturbation theory gives the electronic permittivity and, except in most magnets, the Born charges. Where it can't take the ground state's functional, another stands in. Harmonic vibrations give the ions' part. Against measurements, r²SCAN's electronic permittivity was typically 5% off (HSE06's 2%), at worst 31% high or 66% low, and the top frequency 3%. Across 120 crystals, r²SCAN's static permittivity was typically 4% off below 20, and 21% above. Our DFT code gives the electrons' response and force constants. A repeat uses VASP. Our own scripts take slopes where runs give only forces or Berry phases, impose symmetry and sum rules, find the modes, and apply Gonze and Lee's formulas."}, "notes": ["Our DFT code calculated the response to a field and the vibrations at Γ by perturbation theory in revPBE+D3, for the relaxed crystal."], "structure": {"cell": {"a": 8.941, "b": 10.014, "c": 9.236, "beta": 90.19}, "sites": [["Ba", "4e", 0.2505, 0.0896, 0.1215], ["Ga", "4e", 0.0761, 0.6936, 0.0572], ["Ga", "4e", 0.4292, 0.079, 0.7338], ["Ge", "4e", 0.0649, 0.0828, 0.7398], ["Ge", "4e", 0.4352, 0.6976, 0.0607], ["O", "4e", -0.0034, 0.0814, 0.2976], ["O", "4e", 0.0653, 0.6306, 0.6237], ["O", "4e", 0.0688, 0.1894, 0.5882], ["O", "4e", 0.2436, 0.0943, 0.8249], ["O", "4e", 0.2619, 0.6453, -0.0107], ["O", "4e", 0.4225, 0.1867, 0.5725], ["O", "4e", 0.4374, 0.633, 0.62], ["O", "4e", 0.5049, 0.0944, 0.2925]], "relaxed_in": "revPBE+D3", "starting_structure": "a measured one from the Crystallography Open Database"}, "values": {"electronic_permittivity": 3.09, "static_permittivity": 7.8, "refractive_index": 1.758, "birefringence": 0.032, "lowest_optical_vibration_at_Γ_in_cm⁻¹": 54, "highest_vibration_at_Γ_without_the_longitudinal_shift_in_cm⁻¹": 828, "highest_vibration_at_Γ_with_the_longitudinal_shift_in_cm⁻¹": 838}, "notes_on_the_results": {"notes": ["Electronic permittivity ε∞, with the ions held: 3.13 along b, and from 3.02 to 3.13 in the plane of a and c, with a mean of 3.09. Well below the gap and above the vibrations, the mean gives a refractive index of 1.758, and the birefringence is 0.032.", "Born charges in e, as means over directions, with their range over an element's sites: Ba +2.79, Ga +2.76 to +2.82, Ge +3.09 to +3.15, O −1.88 to −1.70.", "Static permittivity, with the ions free and the cell held: 7.88 along b, and from 7.68 to 7.69 in the plane of a and c, with a mean of 7.75. Of the 4.66 that the ions add to the mean, 0.35 comes from the vibration at 100 cm⁻¹ (kinetic energy 54% Ba, 17% Ge, 16% O and 13% Ga). The lowest vibration that adds 0.1 or more is at 54 cm⁻¹ (38% O, 29% Ge and 28% Ga), and adds 0.14. The polar vibrations' mean frequency, weighted by what each adds and taken over inverse squares, is 135 cm⁻¹.", "Optical vibrations at Γ, without the longitudinal shift, run from 54 to 828 cm⁻¹, and number 153. The lowest one's kinetic energy is 38% O, 29% Ge and 28% Ga, and the highest one's 90% O. With the field that a long polar wave brings, the highest frequency in any direction is 838 cm⁻¹."]}, "run_times": {"this_calculation": ["Our DFT code, revPBE+D3 DFPT Γ-point phonons, permittivity and Born charges with their ground state (52 atoms, 16 k-points, further k-points of its own for the field's response): 3.7 min on 16 vCPUs (AMD EPYC)."]}}